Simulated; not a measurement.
{"formula": "Nb14S5", "space_group": "Pnma", "property": "pair of antisites", "of": {"defect": "Nb and S on each other's sites", "charge": 0}, "method": {"name": "r²SCAN supercell, relaxed in a fixed cell", "program": "dft", "known_error": "It wasn't checked against measurement; in our tests larger cells changed it by up to 0.52 eV, and may change it by more where the two atoms aren't neighbours or leave their sites."}, "notes": ["Two nearby atoms of unlike elements, from among Nb and S, were exchanged in a supercell of 228 atoms that repeats every 10.2 Å, and all atoms were relaxed in the fixed cell.", "An element's sites are numbered in the order in which the structure lists them."], "values": {"energy_to_exchange_two_nearby_atoms_eV": 1.88}, "structure": {"cell": {"a": 18.58, "b": 3.39, "c": 19.852}, "sites": [["Nb", "4c", 0.0079, 0.25, 0.2265], ["Nb", "4c", 0.102, 0.25, 0.3645], ["Nb", "4c", 0.1188, 0.25, 0.8333], ["Nb", "4c", 0.1385, 0.25, 0.5201], ["Nb", "4c", 0.1705, 0.25, 0.1516], ["Nb", "4c", 0.201, 0.25, 0.6779], ["Nb", "4c", 0.2553, 0.25, 0.2963], ["Nb", "4c", 0.2813, 0.25, 0.9195], ["Nb", "4c", 0.2986, 0.25, 0.5346], ["Nb", "4c", 0.3597, 0.25, 0.758], ["Nb", "4c", 0.43, 0.25, 0.1211], ["Nb", "4c", 0.4488, 0.25, 0.6155], ["Nb", "4c", 0.4502, 0.25, 0.4486], ["Nb", "4c", 0.4668, 0.25, 0.9558], ["S", "4c", 0.0966, 0.25, 0.034], ["S", "4c", 0.2892, 0.25, 0.0799], ["S", "4c", 0.3223, 0.25, 0.411], ["S", "4c", 0.3786, 0.25, 0.2386], ["S", "4c", 0.4857, 0.25, 0.8224]], "relaxed_in": "r²SCAN", "starting_structure": "a measured one from the Crystallography Open Database"}, "ground_state": {"method": "r²SCAN", "program": "dft", "energy_above_hull_meV_per_atom": 0, "magnetic_order": "none"}, "notes_on_the_results": {"notes": ["The cheapest pair is Nb11–S5 (2.57 Å), whose exchange takes 1.88 eV.", "The mean distance to the atoms that were nearest to each site goes from 2.60 to 2.99 Å with S on Nb11's site (3 S and 1 Nb, which end at 2.53 to 3.37 Å) and from 2.57 to 2.94 Å with Nb on S5's site (7 Nb and 1 S, which end at 2.53 to 3.41 Å). Those atoms are each site's nearest before the swap, and needn't be so afterwards. The distances that shorten by 0.4 Å or more, to under 3.6 Å, are 3 Nb–S from 2.96 to 2.49 Å, 2 Nb–S from 3.31 to 2.50 Å, 1 Nb–Nb from 4.00 to 3.08 Å, 1 Nb–Nb from 3.96 to 3.26 Å and 1 Nb–S from 3.27 to 2.68 Å. In all, 1 S and 1 Nb move by 0.9 to 1.0 Å.", "A learned potential (PET-OMat) gave DFT its first guesses, and found no other low minimum by pushing the atoms around this pair, leaving aside any in which it goes back. Also relaxed: Nb4–S2 (2.47 Å), 0.14 eV higher; Nb6–S2 (2.59 Å), 0.36 eV higher; Nb6–S4 (2.55 Å), 0.40 eV higher; Nb6–S1 (5.02 Å), 0.46 eV higher; Nb6–S5 (4.00 Å), 0.47 eV higher; Nb1–S5 (2.55 Å), 0.47 eV higher; Nb13–S1 (2.55 Å), 0.54 eV higher; Nb8–S3 (2.57 Å), 1.06 eV higher; Nb1–S4 (2.50 Å), 1.38 eV higher; Nb1–S4 (4.21 Å), 2.58 eV higher. Part of that comparison is only on the relaxation's coarser k-points. Further pairs were relaxed only with that potential, which puts Nb11–S4 (2.52 Å), Nb11–S2 (2.74 Å), Nb11–S1 (6.43 Å) and 74 more higher, though it can misrank them. The relaxation kept any symmetry that the pair has, which may be all that stops its atoms from going back."]}, "run_times": {"this_property": ["Choice of a supercell, 2 runs: 2 s each on 16 vCPUs (AMD EPYC).", "The learned potential PET-OMat, relaxations of a supercell with an antisite pair, 2 runs (228 atoms): 2.0 min (1 defect position) and 4.0 min (87 defect positions) on 16 vCPUs.", "r²SCAN relaxation in a fixed cell, 13 runs (228 atoms, 4 k-points): from 4.5 min (5 steps) to 11 min (11 steps) on 16 vCPUs (AMD EPYC), summing to 89 min.", "r²SCAN single point, 24 runs: from 34 s (76 atoms, 12 k-points) to 9.8 min (228 atoms, 4 k-points, spin-polarised) on 16 vCPUs, summing to 3.0 h.", "r²SCAN single point, 3 runs (228 atoms, 54 k-points): 20 to 26 min each on 32 vCPUs (Intel Xeon), summing to 68 min.", "Together these used 111 vCPU-hours.", "Its runs, timed or not, include those on the perfect crystal."]}}